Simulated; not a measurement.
{"material": "TiSb₂ on 3C-SiC(001)", "family": "contacts to silicon carbide", "design": {"semiconductor": "3C-SiC", "face": "(001)", "contact": "TiSb2"}, "name": "TiSb₂ on 3C-SiC(001)", "semiconductor": "3C-SiC", "semiconductor_face": "(001)", "contact": "TiSb2", "contact_structure": "relaxed from COD 8100156", "contact_space_group": "I4/mcm", "spin": "none, so any magnetic order is left out", "terminating_element": null, "segregated_element": null, "method": "Periodic cells of alternating semiconductor and contact, each with two interfaces and its own orientation of the contact, which takes the strain. The learned potential PET-MAD chose each cell's endings and arrangement. Our DFT code then relaxed all but the semiconductor's middle in r²SCAN (PAW, 480 eV). A barrier joins r²SCAN's Fermi level to the bulk's HSE06 band edges through the electrostatic potential in that middle, with spin–orbit coupling in the valence edge. It and the interface energy are means of the cell's two interfaces. The interface energy is against the bulk semiconductor and the strained contact, whose strain energy is the learned potential's, at the chemical potentials given, which are in the middle of any range that is left free, and against the pure element for any added atoms. That with no reservoir has each cell at the potentials that favour it least, of those that the two crystals allow. A relaxation has settled once its forces are under 0.12 eV/Å and the next step promises under 0.03 eV, or once they are under 0.35 eV/Å and two steps have gained under 0.03 eV.", "check_against_measurements": {"summary": "This method failed its comparison with measurements on such contacts. Against 8 published barriers of cleanly laid or reacted contacts on bare 6H-SiC, it was 0.39 eV off (root mean square), and 0.18 eV too high on average. Seven more, on oxygen-covered 3C-SiC, were 0.71 eV too low. Over all 15, the difference between two contacts was 0.51 eV off, which is worse than the 0.41 eV of predicting none, and had the right sign in only 12 of 23 pairs that differ by 0.2 eV or more. Most compounds, and interface energies, are unchecked. The calculated gaps are 0.11 to 0.14 eV under the measured ones in Hara's thesis (Kyoto University). So these values are this method's, and aren't known to be a real contact's.", "properties": {}}, "notes": ["with one cell, the barrier is that of the arrangement found, and another search could give a different one", "every interface is clean and at 0 K; the search lets the outer 3 to 4 Å of each crystal mix, which for a reactive metal can take up most or all of the contact, as that may be only 11 Å thick", "the search is short and can miss the lowest arrangement, and the barriers have no image lowering or band bending", "the k-mesh is shifted to leave out the zone's centre, so states at a band's very edge aren't sampled; a negative barrier means that the Fermi level lies in the band, and its size is rough", "VASP supplied the band edges' small steps from the k-mesh to the true extrema, and the spin–orbit shift"], "electron_barrier_eV": 0.5, "hole_barrier_eV": 1.72, "hse06_band_gap_eV": 2.22, "interface_energy_J_per_m2": 1.95, "interface_energy_with_no_reservoir_J_per_m2": 2.17, "values_are": "means over the cells", "cells_without_a_result": 0, "barrier_standard_error_eV": 0.27, "barrier_standard_error_is": "from the 0.27 eV by which such a contact's cells usually scatter", "chemical_potentials_against_the_elements_eV": {"Si": -0.36, "C": -0.36, "Ti": -0.63, "Sb": -0.32}, "cells": [{"contact_face": "(001)", "contact_strains_percent": [2.8, 2.8], "area_angstrom2": 47.4, "formula": "C50Sb16Si52Ti9", "electron_barrier_eV": 0.5, "hole_barrier_eV": 1.72, "interface_energy_J_per_m2": 1.95, "k_mesh": [4, 4, 1], "largest_force_eV_per_angstrom": 0.09, "relaxation_settled": true, "thickest_mixed_layer_angstrom": 0.0, "contact_atoms": 25, "contact_atoms_over_3.6_angstrom_from_the_semiconductors": 15, "structure_from_the_learned_potential": {"lattice_angstrom": [[3.079, 6.157, 0.0], [-6.157, 3.079, 0.0], [-1.009, 1.181, 35.174]], "species": ["Ti", "Ti", "Sb", "Sb", "Sb", "Sb", "Ti", "Ti", "Si", "Si", "Si", "C", "C", "C", "C", "C", "Si", "Si", "Si", "Si", "Si", "C", "C", "C", "C", "C", "Si", "Si", "Si", "Si", "Si", "C", "C", "C", "C", "C", "Si", "Si", "Si", "Si", "Si", "C", "C", "C", "C", "C", "Si", "Si", "Si", "Si", "Si", "C", "C", "C", "C", "C", "Si", "Si", "Si", "Si", "Si", "C", "C", "C", "C", "C", "Si", "Si", "Si", "Si", "Si", "C", "C", "C", "C", "C", "Si", "Si", "Si", "Si", "Si", "C", "C", "C", "C", "C", "Si", "Si", "Si", "Si", "Si", "C", "C", "C", "C", "C", "Si", "Si", "Si", "Si", "Si", "C", "C", "C", "C", "C", "Si", "Si", "Si", "Si", "Ti", "Sb", "Sb", "Sb", "Sb", "Ti", "Ti", "Sb", "Sb", "Sb", "Sb", "Ti", "Ti", "Sb", "Sb", "Sb", "Sb"], "cartesian_positions_angstrom": [[-5.104, 5.008, -14.127], [-0.526, 6.498, -14.127], [-1.643, 2.038, -12.839], [1.271, 4.547, -12.816], [-2.204, 8.588, -12.824], [-2.404, 4.821, -12.52], [-4.839, 4.59, -10.707], [-0.97, 7.69, -10.545], [-1.302, 1.557, -10.254], [1.088, 4.594, -10.252], [-1.264, 4.641, -10.185], [-4.582, 3.076, -9.339], [1.511, 3.052, -9.302], [1.514, 6.13, -9.253], [-1.53, 6.198, -9.229], [-1.551, 3.092, -9.19], [-3.043, 9.211, -8.232], [-3.096, 6.174, -8.225], [-3.102, 3.102, -8.168], [0.018, 3.055, -8.141], [-0.009, 6.182, -8.12], [-3.077, 7.696, -7.105], [-3.093, 4.642, -7.095], [0.004, 1.508, -7.09], [0.005, 4.618, -7.067], [-3.078, 1.564, -7.06], [-1.548, 4.623, -5.991], [-4.619, 4.616, -5.99], [1.549, 4.622, -5.99], [-1.546, 7.7, -5.988], [-1.533, 1.539, -5.985], [-4.62, 3.079, -4.9], [1.54, 3.08, -4.904], [1.541, 6.158, -4.9], [-1.538, 3.082, -4.904], [-1.543, 6.159, -4.902], [0.0, 6.157, -3.81], [-3.079, 3.079, -3.81], [-3.079, 6.157, -3.81], [0.0, 0.0, -3.81], [0.0, 3.079, -3.81], [-3.079, 1.539, -2.721], [-3.079, 4.618, -2.721], [-3.079, 7.696, -2.721], [0.0, 1.539, -2.721], [0.0, 4.618, -2.721], [1.539, 4.618, -1.633], [-1.539, 1.539, -1.633], [-1.539, 4.618, -1.633], [-1.539, 7.696, -1.633], [-4.618, 4.618, -1.633], [1.539, 6.157, -0.544], [-1.539, 3.079, -0.544], [-1.539, 6.157, -0.544], [-4.618, 3.079, -0.544], [1.539, 3.079, -0.544], [-3.079, 6.157, 0.544], [0.0, 0.0, 0.544], [0.0, 3.079, 0.544], [0.0, 6.157, 0.544], [-3.079, 3.079, 0.544], [-3.079, 7.696, 1.633], [0.0, 1.539, 1.633], [0.0, 4.618, 1.633], [-3.079, 1.539, 1.633], [-3.079, 4.618, 1.633], [-1.539, 4.618, 2.721], [-1.539, 7.696, 2.721], [-4.618, 4.618, 2.721], [1.539, 4.618, 2.721], [-1.539, 1.539, 2.721], [-1.539, 6.157, 3.81], [-4.618, 3.079, 3.81], [1.539, 3.079, 3.81], [1.539, 6.157, 3.81], [-1.539, 3.079, 3.81], [0.0, 3.076, 4.898], [0.0, 6.155, 4.897], [-3.077, 3.076, 4.898], [-3.08, 6.155, 4.897], [0.0, -0.002, 4.897], [0.002, 7.693, 5.99], [-3.08, 7.694, 5.989], [0.003, 4.616, 5.99], [-3.079, 4.616, 5.992], [-0.002, 1.536, 5.991], [-1.539, 7.693, 7.07], [-4.62, 4.612, 7.074], [-1.536, 4.616, 7.072], [1.54, 4.624, 7.08], [-1.54, 1.527, 7.08], [-4.598, 6.157, 8.162], [-1.558, 3.071, 8.162], [-1.508, 6.157, 8.167], [-4.65, 3.07, 8.168], [1.538, 6.154, 8.199], [0.001, 3.073, 9.209], [-3.127, 3.054, 9.241], [-3.029, 6.171, 9.242], [-3.085, 9.206, 9.304], [0.005, 6.177, 9.306], [-3.077, 4.612, 10.277], [0.03, 4.61, 10.344], [-0.03, 1.536, 10.344], [-3.022, 7.668, 10.391], [-0.058, 7.715, 10.39], [-1.542, 4.305, 11.294], [-4.614, 4.914, 11.296], [1.587, 4.201, 11.343], [-1.586, 1.94, 11.344], [-1.54, 7.697, 11.889], [-1.703, 5.106, 13.744], [-4.456, 4.12, 13.75], [1.933, 4.786, 13.839], [-1.933, 1.358, 13.837], [-1.537, 7.688, 15.154], [-0.002, 3.07, 15.24], [-3.538, 6.001, 16.706], [-0.136, 0.456, 16.71], [0.147, 5.697, 16.721], [-2.613, 3.226, 16.702], [-1.536, 7.701, 18.108], [0.016, 3.07, 18.146], [-1.992, 1.379, 19.499], [-1.658, 5.068, 19.554], [-4.435, 4.15, 19.591], [2.03, 4.742, 19.569]]}, "structure_relaxed_in_r2scan": {"lattice_angstrom": [[3.079, 6.157, 0.0], [-6.157, 3.079, 0.0], [-1.02, 1.209, 35.075]], "species": ["Ti", "Ti", "Sb", "Sb", "Sb", "Sb", "Ti", "Ti", "Si", "Si", "Si", "C", "C", "C", "C", "C", "Si", "Si", "Si", "Si", "Si", "C", "C", "C", "C", "C", "Si", "Si", "Si", "Si", "Si", "C", "C", "C", "C", "C", "Si", "Si", "Si", "Si", "Si", "C", "C", "C", "C", "C", "Si", "Si", "Si", "Si", "Si", "C", "C", "C", "C", "C", "Si", "Si", "Si", "Si", "Si", "C", "C", "C", "C", "C", "Si", "Si", "Si", "Si", "Si", "C", "C", "C", "C", "C", "Si", "Si", "Si", "Si", "Si", "C", "C", "C", "C", "C", "Si", "Si", "Si", "Si", "Si", "C", "C", "C", "C", "C", "Si", "Si", "Si", "Si", "Si", "C", "C", "C", "C", "C", "Si", "Si", "Si", "Si", "Ti", "Sb", "Sb", "Sb", "Sb", "Ti", "Ti", "Sb", "Sb", "Sb", "Sb", "Ti", "Ti", "Sb", "Sb", "Sb", "Sb"], "cartesian_positions_angstrom": [[-5.1, 4.993, -14.104], [-0.524, 6.48, -14.14], [-1.65, 1.977, -12.831], [1.266, 4.539, -12.812], [-2.199, 8.567, -12.838], [-2.416, 4.776, -12.469], [-4.886, 4.583, -10.74], [-0.99, 7.71, -10.563], [-1.363, 1.573, -10.236], [1.106, 4.592, -10.256], [-1.272, 4.635, -10.163], [-4.577, 3.084, -9.341], [1.512, 3.045, -9.305], [1.522, 6.128, -9.243], [-1.534, 6.205, -9.229], [-1.546, 3.097, -9.155], [-3.042, 9.211, -8.227], [-3.099, 6.17, -8.227], [-3.105, 3.102, -8.162], [0.028, 3.056, -8.138], [-0.012, 6.185, -8.125], [-3.075, 7.695, -7.099], [-3.093, 4.641, -7.087], [0.007, 1.51, -7.083], [0.008, 4.62, -7.061], [-3.079, 1.562, -7.054], [-1.546, 4.621, -5.993], [-4.618, 4.618, -5.989], [1.549, 4.626, -5.99], [-1.546, 7.697, -5.989], [-1.533, 1.538, -5.986], [-4.619, 3.079, -4.896], [1.54, 3.081, -4.899], [1.542, 6.159, -4.894], [-1.538, 3.08, -4.9], [-1.542, 6.158, -4.898], [0.0, 6.157, -3.81], [-3.079, 3.079, -3.81], [-3.079, 6.157, -3.81], [0.0, 0.0, -3.81], [0.0, 3.079, -3.81], [-3.079, 1.539, -2.721], [-3.079, 4.618, -2.721], [-3.079, 7.696, -2.721], [0.0, 1.539, -2.721], [0.0, 4.618, -2.721], [1.539, 4.618, -1.633], [-1.539, 1.539, -1.633], [-1.539, 4.618, -1.633], [-1.539, 7.696, -1.633], [-4.618, 4.618, -1.633], [1.539, 6.157, -0.544], [-1.539, 3.079, -0.544], [-1.539, 6.157, -0.544], [-4.618, 3.079, -0.544], [1.539, 3.079, -0.544], [-3.079, 6.157, 0.544], [0.0, 0.0, 0.544], [0.0, 3.079, 0.544], [0.0, 6.157, 0.544], [-3.079, 3.079, 0.544], [-3.079, 7.696, 1.633], [0.0, 1.539, 1.633], [0.0, 4.618, 1.633], [-3.079, 1.539, 1.633], [-3.079, 4.618, 1.633], [-1.539, 4.618, 2.721], [-1.539, 7.696, 2.721], [-4.618, 4.618, 2.721], [1.539, 4.618, 2.721], [-1.539, 1.539, 2.721], [-1.539, 6.157, 3.81], [-4.618, 3.079, 3.81], [1.539, 3.079, 3.81], [1.539, 6.157, 3.81], [-1.539, 3.079, 3.81], [-0.0, 3.078, 4.901], [-0.0, 6.157, 4.901], [-3.076, 3.078, 4.901], [-3.081, 6.157, 4.901], [0.0, -0.0, 4.901], [0.003, 7.696, 5.99], [-3.081, 7.696, 5.99], [0.002, 4.617, 5.99], [-3.079, 4.617, 5.991], [-0.002, 1.539, 5.99], [-1.539, 7.695, 7.076], [-4.62, 4.615, 7.08], [-1.537, 4.619, 7.079], [1.538, 4.625, 7.088], [-1.537, 1.53, 7.088], [-4.601, 6.158, 8.166], [-1.556, 3.076, 8.165], [-1.508, 6.159, 8.163], [-4.649, 3.074, 8.163], [1.54, 6.155, 8.198], [0.0, 3.076, 9.222], [-3.131, 3.055, 9.244], [-3.026, 6.177, 9.245], [-3.084, 9.204, 9.31], [0.005, 6.185, 9.309], [-3.078, 4.616, 10.27], [0.029, 4.619, 10.353], [-0.029, 1.535, 10.354], [-3.026, 7.669, 10.387], [-0.052, 7.72, 10.385], [-1.55, 4.324, 11.309], [-4.606, 4.906, 11.31], [1.595, 4.221, 11.357], [-1.596, 1.932, 11.356], [-1.535, 7.694, 11.946], [-1.69, 5.124, 13.748], [-4.458, 4.108, 13.75], [1.927, 4.777, 13.863], [-1.928, 1.371, 13.861], [-1.537, 7.694, 15.134], [0.005, 3.069, 15.275], [-3.528, 6.01, 16.711], [-0.119, 0.451, 16.714], [0.136, 5.703, 16.737], [-2.622, 3.222, 16.703], [-1.539, 7.697, 18.07], [0.012, 3.07, 18.111], [-2.002, 1.381, 19.402], [-1.649, 5.066, 19.477], [-4.452, 4.132, 19.502], [2.025, 4.732, 19.493]]}}], "notes_on_the_results": {"notes": ["the search could add or remove atoms at the chemical potentials given, as if from a reservoir, and the interface energy includes what that gained; had the two crystals been their only source, with pure elements left over, the same cells would give 2.17 J/m², or less if those elements reacted in turn"]}, "run_times": ["structure search with the learned potential PET-MAD, 2 runs (127 to 144 atoms): 750 to 784 s each on 16 vCPUs (AMD EPYC).", "r²SCAN relaxation in our DFT code (127 atoms): 65 s on 16 vCPUs (Intel Xeon).", "r²SCAN single point in our DFT code (127 atoms): 317 s on 16 vCPUs (Intel Xeon)."]}